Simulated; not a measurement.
{"formula": "C6H13Cl2NO", "space_group": "P-1", "property": "effective masses", "method": {"name": "r²SCAN+rVV10 without spin–orbit coupling or phonons, as the bare bands' conductivity masses, averaged over each edge's carriers at 300 K", "program": "The DFT code and BoltzTraP2 26.3.1", "known_error": "We have no test on crystals of molecules or on bands as narrow as its electrons', whose masses depend strongly on the functional, and whose real carriers often hop as small polarons."}, "notes": ["A carrier's mass is the harmonic mean over directions.", "The distance to the next band is the least at one k-point, among the states within 0.1 eV of the edge.", "Values are capped at 50 mₑ. A heavier mass is only rough, and the interpolation's noise can make it far too light.", "Coordinates of k are in the reciprocal axes of the conventional cell.", "The remaining notes are on the crystal's structure and ground state.", "In a crystal of molecules, the gap in r²SCAN+rVV10 was typically 35 to 45% narrower than by G₀W₀ in our tests."], "values": {"electron_mass_mₑ": 3.1, "electron_masses_by_direction_mₑ": {"at 21° from [101]": 1.5, "at 24° from [10−1]": 4.3, "at 24° from the normal to the ac plane": 11}, "electron_density_of_states_mass_mₑ": 3.9, "effective_density_of_conduction_states_at_300_K_per_cm3": 1.9e+20, "conduction_bottom_at": "zone-boundary point k = (0, 0.5, 0.5)", "distance_to_the_next_conduction_band_eV": 0.17, "hole_mass_mₑ": 2.9, "hole_masses_by_direction_mₑ": {"along a": 1.1, "at 7° from c": 13, "at 2° from the normal to the ac plane": "over 50"}, "hole_density_of_states_mass_mₑ": 6.3, "effective_density_of_valence_states_at_300_K_per_cm3": 4e+20, "valence_top_at": "zone-boundary point k = (0.5, 0, 0.5)", "distance_to_the_next_valence_band_eV": 0.01}, "structure": {"cell": {"a": 6.906, "b": 7.979, "c": 8.539, "alpha": 64.02, "beta": 84.91, "gamma": 85.1}, "sites": [["C", "2i", 0.1748, 0.2686, 0.4638], ["C", "2i", 0.1951, 0.4401, 0.1463], ["C", "2i", 0.2007, 0.0911, 0.2866], ["C", "2i", 0.2454, 0.4397, 0.4705], ["C", "2i", 0.2615, 0.6046, 0.1669], ["C", "2i", 0.3193, 0.0537, 0.1471], ["H", "2i", 0.0163, 0.2725, 0.4642], ["H", "2i", 0.0366, 0.4432, 0.1465], ["H", "2i", 0.0443, 0.1029, 0.2703], ["H", "2i", 0.186, 0.4496, 0.5887], ["H", "2i", 0.2328, 0.9751, 0.4128], ["H", "2i", 0.2085, 0.7327, 0.0602], ["H", "2i", 0.2273, 0.1406, 0.5716], ["H", "2i", 0.2607, 0.439, 0.026], ["H", "2i", 0.3241, 0.9047, 0.1842], ["H", "2i", 0.4088, 0.2567, 0.2981], ["H", "2i", 0.405, 0.4285, 0.4705], ["H", "2i", 0.4215, 0.6006, 0.162], ["H", "2i", 0.4674, 0.0992, 0.1296], ["O", "2i", 0.1843, 0.6068, 0.3263], ["N", "2i", 0.2548, 0.2628, 0.2973], ["Cl", "2i", 0.2168, 0.1645, 0.935], ["Cl", "2i", 0.3048, 0.7478, 0.7115]], "relaxed_in": "r²SCAN+rVV10", "starting_structure": "a measured one from the Crystallography Open Database"}, "ground_state": {"method": "r²SCAN+rVV10", "program": "dft", "energy_above_hull_meV_per_atom": 175, "magnetic_order": "none"}, "notes_on_the_results": {"notes": ["Holes, whose edge lies at the zone-boundary point k = (0.5, 0, 0.5): 1.06 mₑ along a, 13.2 at 7° from c and 150 at 2° from the normal to the ac plane, with a harmonic mean of 2.92. Their density-of-states mass, with all bands and valleys, is 6.32 mₑ. At the edge's own wavevector, the next band lies 0.12 eV lower. Among the states within 0.1 eV of the edge, that vertical distance falls to about 0.01 eV."]}, "run_times": {"this_property": ["r²SCAN+rVV10 single point with band energies, 5 runs (46 atoms, 24 k-points): from 14 s (bands at 61 k-points) to 63 s (bands at 320 k-points) on 16 vCPUs, summing to 2.5 min.", "BoltzTraP2, band interpolation and Boltzmann transport (46 atoms, 8 bands, 579 irreducible k-points): 6 s on 4 vCPUs (Intel Xeon).", "Together these used 41 vCPU-minutes."]}}